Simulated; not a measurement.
{"formula": "CrAlSi", "space_group": "Fdd2", "property": "relaxed structure and formation energy", "method": {"name": "r²SCAN", "program": "dft", "known_error": "On magnetic metals in our tests, it missed measured formation enthalpies by 0.08 eV per atom and volumes by 2% on average. Its competing phases and elements may have used any of our builds. Put on one zero, their energies agreed within 0.13 meV per atom in nine of ten, but about one magnetic run in fifty ended in another state."}, "notes": ["A learned potential took the relaxation's first steps, and DFT finished it. No distortion of lower symmetry was looked for, except any that an order of spins or orbitals brings, so the crystal may be unstable against one.", "The hull is built from a list of measured and predicted phases of these elements, in the same method. Most of those were relaxed by a learned potential and then loosely by DFT, which in a few left the potential's cell as it was.", "In our tests the cohesive energies of 22 transition metals missed by 0.4 eV per atom on average, and a compound carries its elements' errors in proportion.", "The states at the Fermi level are averaged over about 0.1 eV.", "The formation energy is relative to antiferromagnetic bcc Cr, fcc Al and diamond Si.", "Our list of phases has no other structure of this formula, so none was compared.", "r²SCAN puts the magnetic metals Cr, Fe and Co too low in energy beside many of their compounds, so one that has been made can seem unstable, most of all where that element is among its competing phases. In our tests, the formation energies of CoSb, Co₂P, Zr₂Co, HfCo₂, FeGe, FeSi and Cr₃Si lay about 0.1 to 0.2 eV per atom above measured ones, but those of Pt's alloys with Cr or Fe (CrPt₃, FePt, FePt₃ and Fe₃Pt) lay about as far below.", "r²SCAN can give a metal moments that are too large, or that the real one lacks, and can choose the wrong order."], "structure": {"cell": {"a": 4.58, "b": 8.453, "c": 7.88}, "sites": [["Cr", "8a", 0, 0, 0], ["Al", "8a", 0, 0, 0.3338], ["Si", "8a", 0, 0, 0.6722]], "relaxed_in": "r²SCAN", "before_relaxation": {"source": "a calculated one from the Alexandria database", "space_group": "Fdd2", "cell": {"a": 4.614, "b": 8.487, "c": 7.932}, "sites": [["Cr", "8a", 0, 0, 0], ["Al", "8a", 0, 0, 0.3345], ["Si", "8a", 0, 0, 0.6732]]}}, "values": {"formation_energy_eV_per_atom": -0.176, "energy_above_hull_meV_per_atom": 63, "cohesive_energy_eV_per_atom": 4.09, "band_gap_eV": 0.0, "states_at_fermi_level_per_eV_per_atom": 0.21, "unenhanced_sommerfeld_coefficient_mJ_per_K2_per_mol_of_atoms": 0.49, "density_g_per_cm3": 4.66, "volume_Å3_per_atom": 12.71, "magnetic_order": "ferromagnetic", "kind_of_order_is_decided_in_this_method": true, "net_moment_μB_per_formula_unit": 1.0, "dimensions_of_bonding": 3, "is_polar": true, "nearest_neighbours_Å": {"Cr–Si": 2.48, "Cr–Al": 2.49}, "neighbours": {"Cr": "5 Si (2 at 2.48, 1 at 2.58 and 2 at 2.66 Å) and 5 Al (2 at 2.49, 1 at 2.63 and 2 at 2.64 Å)", "Al": "5 Cr (2 at 2.49, 1 at 2.63 and 2 at 2.64 Å) and 5 Si (2 at 2.50, 2 at 2.62 and 1 at 2.67 Å)", "Si": "5 Cr (2 at 2.48, 1 at 2.58 and 2 at 2.66 Å) and 5 Al (2 at 2.50, 2 at 2.62 and 1 at 2.67 Å)"}, "shortest_distances_of_other_pairs_Å": {"Cr–Cr": 3.11, "Al–Al": 3.11, "Si–Si": 3.11}, "lowest_mixture_of_other_formulas": [{"formula": "CrSi2", "space_group": "I4/mmm", "share_of_atoms": 0.5, "formation_energy_eV_per_atom": -0.267, "structure_is_from": "the Materials Project"}, {"formula": "CrAl3", "space_group": "I4/mmm", "share_of_atoms": 0.333, "formation_energy_eV_per_atom": -0.201, "structure_is_from": "the Materials Project"}, {"formula": "CrAl", "space_group": "Pm-3m", "share_of_atoms": 0.167, "formation_energy_eV_per_atom": -0.232, "structure_is_by_analogy": true}], "energy_above_that_mixture_meV_per_atom": 63}, "notes_on_the_results": {"notes": ["The CrSi₂ in the mixture lies 21 meV per atom below a measured form, which is in space group P6_422 (COD 1532201).", "The relaxed crystal is itself among the listed phases, one from Alexandria.", "Its electrons could fill whole bands, but these overlap the next by at least 1.51 eV."]}, "run_times": {"relaxation_and_ground_state": ["The learned potential PET-OMat, first guess at the structure, which DFT may not use (6 atoms): 9 s on 4 vCPUs (AMD EPYC).", "r²SCAN single point, 8 runs (6 atoms): from 6 s (5×5×5 k-mesh, spin-polarised) to 31 s (1,215 k-points, spin-polarised) on 4 vCPUs (AMD EPYC), summing to 2.3 min.", "r²SCAN single point, 14 runs (spin-polarised): from 9 s (12 atoms, 256 k-points, light settings) to 46 s (12 atoms, 594 k-points) on 16 vCPUs (AMD EPYC), summing to 5.1 min.", "r²SCAN relaxation, 6 runs (spin-polarised): from 12 s (6 atoms, 8×8×8 k-mesh, 6 steps) to 49 s (24 atoms, 144 k-points, 7 steps) on 16 vCPUs (AMD EPYC), summing to 2.9 min.", "r²SCAN single point (6 atoms, 9×9×9 k-mesh, spin-polarised, light settings): 15 s on 16 vCPUs (AMD EPYC).", "r²SCAN single point with band energies, 2 runs (6 atoms, 1,215 k-points, spin-polarised): 12 s (bands at 32 k-points) and 17 s (bands at 450 k-points) on 16 vCPUs (AMD EPYC).", "Together these used 2.5 vCPU-hours."]}}